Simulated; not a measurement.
{"formula": "HgCd2S3", "space_group": "Cc", "property": "point defect", "of": {"defect": "Hg on Cd's site", "site": ["Cd", "4a", 0.4985, 0.0829, 0.5002]}, "method": {"name": "HSE06 supercell at one k-point, with the atoms held where r²SCAN+rVV10 left them after a search in PBEsol, and corrected for its size", "program": "VASP 6.6.1, with our DFT code for the band gap and the permittivities, and pydefect 0.10.1 for the correction", "known_error": "This sort of defect wasn't checked systematically, but donors' levels deeper than 0.1 eV were 0.3 eV from measured ones on average, and anion vacancies' 0.5 eV."}, "notes": ["Charges from +2 to −2 were calculated, in a supercell of 48 atoms whose images lie 11.0 Å apart. There, at one mean-value k-point, away from Γ, VASP relaxed 16 defect structures with PBEsol, and then, with r²SCAN+rVV10, the best at each charge that the defect held. A relaxation stops, often at its first step in the second functional, once it is predicted to gain under 4 meV more in the first or 8 meV in the second, and that gain is counted. One that runs out of steps may have up to 50 meV left. The size correction (after Kumagai and Oba) uses a static permittivity of 11.8 to 12.6 by axis. Of two sites it is on the one that is lowest at a charge of 0, by 0.00 eV in PBEsol. Its other charges were started only there, and on another site its levels may differ.", "An electron that might trap itself beside it wasn't sought. Only the nearest neighbours are listed, so longer bonds may be left out.", "The remaining notes are on the crystal's structure and ground state.", "Without spin–orbit coupling, a narrow gap in r²SCAN+rVV10 of a compound of Sb, Te, Hg or Tl can be too wide as well as too narrow."], "structure": {"cell": {"a": 7.182, "b": 12.436, "c": 7.188, "beta": 109.53}, "sites": [["Hg", "4a", 0, 0.0841, 0], ["Cd", "4a", 0.0001, 0.25, 0.5002], ["Cd", "4a", 0.4985, 0.0829, 0.5002], ["S", "4a", 0.3729, 0.4159, 0.123], ["S", "4a", 0.3739, 0.2483, 0.6266], ["S", "4a", 0.3774, 0.0837, 0.1266]], "relaxed_in": "r²SCAN+rVV10", "starting_structure": "a calculated one from the Alexandria database"}, "values": {"host_band_gap_eV": 1.52, "stable_charges": [0], "transition_levels": []}, "ground_state": {"method": "r²SCAN+rVV10", "program": "our DFT code", "energy_above_hull_meV_per_atom": 18, "magnetic_order": "none"}, "notes_on_the_results": {"notes": ["VASP then ran HSE06 on two of the defect's structures and on the perfect cell, with the atoms held. Those are the states that were stable in r²SCAN or might become so, and the hybrid hasn't tested any other charge. The valence-band top is the perfect cell's highest level, moved by r²SCAN's step from its k-point to the true top, and the gap of 1.5 eV is HSE06's by our DFT code. These values leave out spin–orbit coupling, which hardly changes the ground state's gap.", "The defect is neutral at every Fermi level, with no level found in the gap. No positive state was found to be stable in the gap (though the crossing (+2/0) lies only 0.10 eV inside the valence band). No negative state was found to be stable in the gap.", "Counting from the valence-band top, the study from r²SCAN+rVV10's energies, in the same gap, has no level in the gap.", "At a charge of 0, it has 4 S at 2.54 to 2.57 Å, where Cd had 4 S at 2.53 Å."]}, "run_times": {"this_property": ["Our DFT code, r²SCAN single point, 2 runs (12 atoms): 10 s (32 k-points) and 32 s (135 k-points) on 4 vCPUs (AMD EPYC).", "Our DFT code, r²SCAN single point with band energies (12 atoms, 84 k-points, bands at 150 k-points): 22 s on 16 vCPUs (AMD EPYC).", "Our DFT code, r²SCAN single point with band energies, 2 runs (12 atoms): 18 s (4×4×4 k-mesh, bands at 4 k-points) and 33 s (84 k-points, bands at 5 k-points) on 4 vCPUs (AMD EPYC).", "Our DFT code, HSE06 single point (12 atoms, 63 k-points): 2.4 min on 16 vCPUs (AMD EPYC).", "Our DFT code, r²SCAN DFPT Γ-point phonons, permittivity and Born charges with their ground state (12 atoms, 84 k-points, 288-point k-mesh for the density and further k-points of its own for the field's response): 5.0 min on 16 vCPUs (AMD EPYC).", "pydefect, finite-size charge corrections, 15 runs: 2 to 3 s each on 4 vCPUs, summing to 36 s.", "Its runs, timed or not, include those on the perfect crystal, and the semilocal search for the defect's structures."]}}